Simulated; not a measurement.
{"material": "Pd(001) on LaPO₄(010) (monazite structure)", "family": "metal films on oxides and halides", "design": {"metal": "Pd(001)", "substrate": "LaPO4(010)"}, "interface": "Pd(001) on LaPO₄(010) (monazite structure)", "metal_structure": "fcc", "model": "A clean film on a clean face, at 0 K. It is strained to a common cell with at least six of its atoms to a layer, and never to a smaller one or a multiple of that, even where the two lattices match, so it usually meets the face at many different sites. The work of adhesion is the work to part them, or twice the metal's surface energy if that is less. The contact angle follows from it by the Young–Dupré equation.", "method": "r²SCAN+rVV10 with PAW at 450 eV, in the DFT code. The learned potential PET-MAD searched for the face's reconstruction and the film's placing, and DFT relaxed the lowest that it found, with the ceramic's lower half held and the film's outer layers rigid. There is no dipole correction. Each material's crystal and surface energy, and an insulator's band edges, were calculated once beforehand, and aren't among this design's timed runs.", "check_against_measurements": {"summary": "The work of adhesion was compared with published wetting, mostly read at second hand (Harding 1970, Ogino 1973, Li 1992, Gladkikh 2015, and others). Nearly all is of liquid drops, whose works were divided by 0.78, the median ratio of the liquids' measured tensions to the calculated surface energies. On 46 pairs, changes were 0.73 J/m² off, against 0.84 for predicting none, but changes of substrate alone were no better than predicting none, and Fe, Co and Ni on silica came out about 1 J/m² too low. So the least change is supported only for a change of metal. A single contact angle, fitted to all pairs, does better, at 0.60. Pairs that reacted in the laboratory were left out, though some are allowed here, such as Ti on MgO. The angle was not scored, and the height and the barrier are unchecked. Three pairs that were found later, on Y₂O₃ and BaTiO₃, were missed by 0.4 to 0.6 J/m², and leave those figures nearly as they are. Only 16 of the listed crystals were compared, so the rest are unchecked, as are films of Sb, Bi and compounds.", "properties": {"work of adhesion": {"bar": "missed, with an error in a change of 0.73 J/m² where at most 0.45 was allowed, and 73% of signs right where 80% were needed", "least_change_taken_as_resolved": "0.8 J/m²"}}, "failed": {"a work of adhesion's change between two substrates": "an error in a change of 0.68 J/m², against a bar of 0.45 and 0.60 for predicting no change"}}, "work_of_adhesion_J_per_m2": 0.77, "work_to_part_J_per_m2": 0.77, "work_to_part_before_sides_relax_J_per_m2": 0.89, "work_to_part_by_PET_MAD_J_per_m2": 0.42, "given_back_as_sides_relax_J_per_m2": {"film": 0.03, "ceramic": 0.08}, "contact_angle_degrees": 129, "metal_surface_energy_J_per_m2": 2.1, "ceramic_surface_energy_mean_of_both_faces_J_per_m2": 0.8, "first_layer_above_highest_ceramic_atom_angstrom": 1.81, "first_layer_to_nearest_ceramic_atom": {"Pd–O": {"least_angstrom": 2.11, "mean_angstrom": 2.83, "film_atoms": 11, "film_atoms_near_the_least": 4, "near_means_within_angstrom": 0.35}, "Pd–La": {"least_angstrom": 2.86, "mean_angstrom": 3.75, "film_atoms": 11, "film_atoms_near_the_least": 2, "near_means_within_angstrom": 0.35}, "Pd–P": {"least_angstrom": 3.17, "mean_angstrom": 3.73, "film_atoms": 11, "film_atoms_near_the_least": 4, "near_means_within_angstrom": 0.35}}, "in_the_top_angstrom_of_a_cell_of_the_bare_face": "2 O and 1 P", "area_angstrom2": 86.2, "film_principal_strains": [0.0598, -0.0231], "angle_as_laid_between_film_shortest_in_plane_bond_and_face_shortest_repeat_degrees": 24.6, "k_mesh": [4, 2, 1], "electron_barrier_with_HSE06_edges_eV": 4.11, "ceramic_HSE06_gap_on_its_mesh_eV": 7.56, "barrier_range_over_the_middle_atoms_eV": 0.31, "barrier_definition": "The bulk's HSE06 conduction edge, lined up on the electrostatic potential at the slab's middle atoms, less the slab's r²SCAN+rVV10 Fermi level. The range is the span of those atoms' line-ups. That span is between single sites of a thin, relaxed slab, and isn't the mean's error. In 173 test designs the innermost atoms alone moved the mean by at most about 0.25 eV.", "bulk_HSE06_and_r2SCAN_edges_seconds_on_16_CPUs": 391, "crystals": ["LaPO₄ is indexed in P21/c, with a = 6.492 Å, b = 7.067 Å, c = 8.277 Å, β = 126.6°, as DFT relaxed it. It started from the Crystallography Open Database's entry 9001647, which PET-MAD relaxed first."], "structure_relaxed_by_PET_MAD": {"cell_angstrom": [[-3.874, 5.209, 0.0], [-8.805, -10.419, 0.0], [0.0, 0.0, 32.431]], "elements": ["O", "O", "O", "O", "La", "La", "P", "P", "O", "O", "O", "O", "O", "O", "O", "O", "P", "P", "La", "La", "O", "O", "O", "O", "O", "O", "O", "O", "La", "La", "P", "P", "O", "O", "O", "O", "O", "O", "O", "O", "P", "P", "La", "La", "O", "O", "O", "O", "O", "O", "O", "O", "La", "La", "P", "P", "O", "O", "O", "O", "O", "O", "O", "O", "P", "P", "La", "La", "O", "O", "O", "O", "O", "O", "O", "O", "La", "La", "P", "P", "O", "O", "O", "O", "O", "O", "O", "O", "P", "P", "La", "La", "O", "O", "O", "O", "Pd", "Pd", "Pd", "Pd", "Pd", "Pd", "Pd", "Pd", "Pd", "Pd", "Pd", "Pd", "Pd", "Pd", "Pd", "Pd", "Pd", "Pd", "Pd", "Pd", "Pd", "Pd", "Pd", "Pd", "Pd", "Pd", "Pd", "Pd", "Pd", "Pd", "Pd", "Pd", "Pd", "Pd", "Pd", "Pd", "Pd", "Pd", "Pd", "Pd", "Pd", "Pd", "Pd", "Pd"], "positions_angstrom": [[-5.61, -0.474, 5.5], [-10.012, -5.684, 5.5], [-3.218, -1.29, 6.146], [-7.62, -6.499, 6.146], [-6.732, 1.346, 6.584], [-11.134, -3.864, 6.584], [-4.724, -1.242, 6.48], [-9.126, -6.452, 6.48], [-0.38, -0.24, 6.805], [-4.782, -5.45, 6.805], [-5.141, -2.728, 6.654], [-9.544, -7.938, 6.654], [-4.594, 2.404, 6.962], [-8.996, -2.805, 6.962], [-4.801, -0.417, 7.815], [-9.203, -5.627, 7.815], [-4.262, 3.72, 7.71], [-8.665, -1.489, 7.71], [-2.506, 0.94, 7.718], [-6.908, -4.27, 7.718], [-2.875, 3.44, 8.296], [-7.277, -1.769, 8.296], [-1.446, -1.162, 8.793], [-5.848, -6.371, 8.793], [-6.91, 1.172, 8.957], [-11.313, -4.038, 8.957], [-5.453, -3.491, 9.569], [-9.856, -8.7, 9.569], [-5.795, -0.864, 10.035], [-10.197, -6.073, 10.035], [-4.0, -3.548, 10.058], [-8.402, -8.757, 10.058], [-3.553, 0.678, 10.044], [-7.956, -4.531, 10.044], [-3.657, -2.124, 10.494], [-8.059, -7.334, 10.494], [-3.336, 3.088, 10.982], [-7.739, -2.122, 10.982], [-3.894, -4.588, 11.201], [-8.297, -9.798, 11.201], [-3.709, 1.632, 11.26], [-8.111, -3.577, 11.26], [-1.649, -0.934, 11.27], [-6.051, -6.144, 11.27], [-5.214, 1.678, 11.612], [-9.617, -3.531, 11.612], [-2.823, 1.033, 12.364], [-7.226, -4.177, 12.364], [-5.454, -1.033, 12.478], [-9.856, -6.242, 12.478], [-3.067, -1.68, 13.234], [-7.465, -6.889, 13.226], [-6.627, 0.929, 13.589], [-11.032, -4.281, 13.589], [-4.57, -1.623, 13.587], [-8.964, -6.828, 13.585], [-4.395, 4.603, 13.644], [-8.819, -0.597, 13.634], [-4.945, -3.074, 13.883], [-9.339, -8.278, 13.882], [-4.619, 2.145, 14.367], [-9.034, -3.052, 14.388], [-4.724, -0.662, 14.794], [-9.106, -5.864, 14.798], [-4.276, 3.571, 14.8], [-8.696, -1.617, 14.797], [-2.468, 0.866, 14.796], [-6.891, -4.318, 14.818], [-2.802, 3.52, 15.238], [-7.22, -1.66, 15.223], [-1.341, -1.141, 15.908], [-5.763, -6.316, 15.901], [-6.87, 1.17, 16.08], [-11.245, -4.058, 16.078], [-5.44, -3.426, 16.598], [-9.817, -8.652, 16.581], [-5.822, -0.927, 17.137], [-10.201, -6.162, 17.144], [-4.033, -3.673, 17.173], [-8.419, -8.914, 17.167], [-3.558, 0.428, 16.974], [-7.923, -4.811, 17.134], [-3.698, -2.336, 17.868], [-8.087, -7.581, 17.875], [-3.238, 2.762, 18.025], [-7.722, -2.371, 17.955], [-7.898, 0.322, 18.122], [-12.288, -4.931, 18.1], [-3.596, 1.287, 18.254], [-8.014, -3.831, 18.34], [-1.527, -1.339, 18.392], [-5.997, -6.422, 18.368], [-5.058, 1.233, 18.747], [-9.483, -3.878, 18.813], [-2.597, 0.63, 19.214], [-6.96, -4.305, 19.355], [-9.229, -6.063, 21.204], [-11.885, -6.41, 21.191], [-7.126, -2.601, 21.157], [-9.805, -3.161, 21.072], [-8.575, -8.832, 21.177], [-2.428, 1.263, 21.23], [-5.141, 0.625, 21.123], [-7.781, 0.172, 21.141], [-6.549, -5.628, 21.205], [-5.713, 3.473, 21.241], [-4.477, -2.206, 21.186], [-7.559, -7.209, 23.091], [-10.232, -7.649, 23.114], [-5.53, -3.86, 23.076], [-8.178, -4.33, 23.065], [-10.823, -4.8, 23.082], [-0.813, -0.055, 23.101], [-3.487, -0.527, 23.082], [-6.134, -1.006, 23.064], [-8.787, -1.51, 23.065], [-4.095, 2.301, 23.105], [-6.75, 1.802, 23.092], [-9.205, -5.991, 24.986], [-11.863, -6.465, 24.986], [-7.156, -2.676, 24.986], [-9.814, -3.15, 24.986], [-8.597, -8.833, 24.986], [-2.45, 1.113, 24.986], [-5.107, 0.639, 24.986], [-7.765, 0.165, 24.986], [-6.548, -5.518, 24.986], [-5.716, 3.48, 24.986], [-4.499, -2.203, 24.986], [-7.572, -7.175, 26.932], [-10.23, -7.649, 26.932], [-5.523, -3.86, 26.932], [-8.181, -4.334, 26.932], [-10.838, -4.807, 26.932], [-0.816, -0.071, 26.932], [-3.474, -0.545, 26.932], [-6.132, -1.019, 26.932], [-8.789, -1.492, 26.932], [-4.082, 2.296, 26.932], [-6.74, 1.823, 26.932]]}, "structure_relaxed_by_DFT": {"cell_angstrom": [[-3.874, 5.209, 0.0], [-8.805, -10.419, 0.0], [0.0, 0.0, 32.431]], "elements": ["O", "O", "O", "O", "La", "La", "P", "P", "O", "O", "O", "O", "O", "O", "O", "O", "P", "P", "La", "La", "O", "O", "O", "O", "O", "O", "O", "O", "La", "La", "P", "P", "O", "O", "O", "O", "O", "O", "O", "O", "P", "P", "La", "La", "O", "O", "O", "O", "O", "O", "O", "O", "La", "La", "P", "P", "O", "O", "O", "O", "O", "O", "O", "O", "P", "P", "La", "La", "O", "O", "O", "O", "O", "O", "O", "O", "La", "La", "P", "P", "O", "O", "O", "O", "O", "O", "O", "O", "P", "P", "La", "La", "O", "O", "O", "O", "Pd", "Pd", "Pd", "Pd", "Pd", "Pd", "Pd", "Pd", "Pd", "Pd", "Pd", "Pd", "Pd", "Pd", "Pd", "Pd", "Pd", "Pd", "Pd", "Pd", "Pd", "Pd", "Pd", "Pd", "Pd", "Pd", "Pd", "Pd", "Pd", "Pd", "Pd", "Pd", "Pd", "Pd", "Pd", "Pd", "Pd", "Pd", "Pd", "Pd", "Pd", "Pd", "Pd", "Pd"], "positions_angstrom": [[-5.61, -0.474, 5.5], [-10.012, -5.684, 5.5], [-3.218, -1.29, 6.146], [-7.62, -6.499, 6.146], [-6.732, 1.346, 6.584], [-11.134, -3.864, 6.584], [-4.724, -1.242, 6.48], [-9.126, -6.452, 6.48], [-0.38, -0.24, 6.805], [-4.782, -5.45, 6.805], [-5.141, -2.728, 6.654], [-9.544, -7.938, 6.654], [-4.594, 2.404, 6.962], [-8.996, -2.805, 6.962], [-4.801, -0.417, 7.815], [-9.203, -5.627, 7.815], [-4.262, 3.72, 7.71], [-8.665, -1.489, 7.71], [-2.506, 0.94, 7.718], [-6.908, -4.27, 7.718], [-2.875, 3.44, 8.296], [-7.277, -1.769, 8.296], [-1.446, -1.162, 8.793], [-5.848, -6.371, 8.793], [-6.91, 1.172, 8.957], [-11.313, -4.038, 8.957], [-5.453, -3.491, 9.569], [-9.856, -8.7, 9.569], [-5.795, -0.864, 10.035], [-10.197, -6.073, 10.035], [-4.0, -3.548, 10.058], [-8.402, -8.757, 10.058], [-3.553, 0.678, 10.044], [-7.956, -4.531, 10.044], [-3.657, -2.124, 10.494], [-8.059, -7.334, 10.494], [-3.336, 3.088, 10.982], [-7.739, -2.122, 10.982], [-3.894, -4.588, 11.201], [-8.297, -9.798, 11.201], [-3.709, 1.632, 11.26], [-8.111, -3.577, 11.26], [-1.649, -0.934, 11.27], [-6.051, -6.144, 11.27], [-5.214, 1.678, 11.612], [-9.617, -3.531, 11.612], [-2.823, 1.033, 12.364], [-7.226, -4.177, 12.364], [-5.454, -1.033, 12.478], [-9.856, -6.242, 12.478], [-3.066, -1.685, 13.228], [-7.464, -6.89, 13.224], [-6.627, 0.93, 13.58], [-11.033, -4.282, 13.58], [-4.571, -1.632, 13.582], [-8.966, -6.836, 13.582], [-4.398, 4.589, 13.634], [-8.814, -0.613, 13.619], [-4.944, -3.086, 13.876], [-9.336, -8.289, 13.875], [-4.624, 2.128, 14.366], [-9.037, -3.072, 14.377], [-4.726, -0.673, 14.79], [-9.111, -5.875, 14.796], [-4.278, 3.557, 14.791], [-8.694, -1.636, 14.778], [-2.464, 0.859, 14.779], [-6.889, -4.331, 14.799], [-2.803, 3.51, 15.225], [-7.219, -1.68, 15.212], [-1.342, -1.15, 15.9], [-5.76, -6.332, 15.884], [-6.867, 1.166, 16.064], [-11.25, -4.061, 16.06], [-5.438, -3.448, 16.589], [-9.823, -8.662, 16.577], [-5.807, -0.944, 17.104], [-10.2, -6.17, 17.124], [-4.032, -3.695, 17.158], [-8.422, -8.926, 17.151], [-3.558, 0.411, 16.936], [-7.926, -4.82, 17.082], [-3.701, -2.36, 17.864], [-8.086, -7.592, 17.861], [-3.256, 2.758, 17.972], [-7.699, -2.395, 17.938], [-7.885, 0.296, 18.101], [-12.28, -4.942, 18.084], [-3.587, 1.279, 18.203], [-7.996, -3.86, 18.297], [-1.541, -1.358, 18.371], [-5.987, -6.466, 18.329], [-5.043, 1.203, 18.716], [-9.464, -3.909, 18.779], [-2.564, 0.643, 19.15], [-6.944, -4.366, 19.294], [-9.223, -6.061, 21.135], [-11.877, -6.423, 21.118], [-7.138, -2.562, 21.102], [-9.809, -3.132, 21.016], [-8.574, -8.826, 21.087], [-2.423, 1.276, 21.157], [-5.153, 0.653, 21.03], [-7.793, 0.194, 21.068], [-6.556, -5.618, 21.154], [-5.705, 3.468, 21.187], [-4.481, -2.174, 21.099], [-7.552, -7.215, 23.011], [-10.231, -7.642, 23.033], [-5.53, -3.837, 22.979], [-8.184, -4.312, 22.971], [-10.828, -4.79, 22.991], [-0.812, -0.035, 23.003], [-3.488, -0.507, 22.978], [-6.133, -0.973, 22.985], [-8.788, -1.49, 22.99], [-4.089, 2.298, 23.017], [-6.751, 1.803, 23.005], [-9.204, -5.981, 24.868], [-11.862, -6.455, 24.868], [-7.155, -2.666, 24.868], [-9.812, -3.14, 24.868], [-8.596, -8.823, 24.868], [-2.448, 1.123, 24.868], [-5.106, 0.649, 24.868], [-7.763, 0.176, 24.868], [-6.546, -5.508, 24.868], [-5.714, 3.491, 24.868], [-4.497, -2.192, 24.868], [-7.571, -7.165, 26.814], [-10.229, -7.639, 26.814], [-5.522, -3.85, 26.814], [-8.18, -4.324, 26.814], [-10.837, -4.797, 26.814], [-0.815, -0.061, 26.814], [-3.473, -0.535, 26.814], [-6.13, -1.008, 26.814], [-8.788, -1.482, 26.814], [-4.081, 2.307, 26.814], [-6.739, 1.833, 26.814]]}, "run_times": ["search of a film's placings with PET-MAD (140 atoms): 149 s on 16 vCPUs (AMD EPYC).", "r²SCAN+rVV10 relaxation of a slab, 5 runs (44 to 140 atoms): 41 to 438 s each on 16 vCPUs (AMD EPYC, Intel Xeon).", "r²SCAN+rVV10 levels of a slab (140 atoms): 108 s on 16 vCPUs (AMD EPYC)."]}